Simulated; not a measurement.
{"series": "A free film of hexagonal (P-3m1) La2O3 with (0001) faces, 6 layers of cations thick, in a 2×2 cell, at its crystal's own lattice, bare, doped with 1 × (a dopant's neutral group) in the cell", "what_changes": "the dopant", "about": "These values are gathered from the members' own records, and the series may have further members that aren't given here. A pair of members is compared in the methods that have both. The methods disagree on it if two put it in opposite orders, each by more than any stated margin, and it's otherwise too close to tell if one is within that margin. Signs are counted likewise. A percentage is null where the mean size is within the margin. Agreement between methods doesn't show that they're right.", "quantities": [{"quantity": "the segregation energy from the middle to the top layer, in eV for each atom of the first-named dopant", "methods_and_checks": ["Single points, in VASP unless another code is named, on r²SCAN+rVV10 structures that the learned potential PET-MAD searched, at 0 K with static nuclei. One-shot HSE06 is HSE06's energy and levels on r²SCAN+rVV10's orbitals, without self-consistency. Each member is in the lowest form that was found to keep its phase and its dopants' depth, and their sites in those needn't be alike. r²SCAN+rVV10's segregation energies, against 4 estimated from annealed surfaces (Y in ZrO2 and Al2O3, Ca in MgO and Mg in Al2O3): 143% off on average (our mark is 50%), and 3 are too large in size; 4 of 4 have the right sign. This missed our marks. Their trends across dopants, and the solution energies, are unchecked. A search with twice the effort, from another seed, found a lower form, by over 0.05 eV a cell, in 3 of 35 of the dopants' depths that keep their phase. The largest gain was 1.05 eV a cell, or 70% of their mean solution energy."], "members": [{"member": "2 N for O and 1 O vacancy", "r²SCAN+rVV10": -0.242, "r²SCAN": -0.204, "PBEsol": -0.258, "LDA": -0.34, "one-shot HSE06": -0.208}, {"member": "2 Sr for La and 1 O vacancy", "r²SCAN+rVV10": -0.21, "r²SCAN": -0.144, "PBEsol": -0.199, "LDA": -0.283, "one-shot HSE06": -0.151}, {"member": "1 Al for La", "note": "Its record lists doubts.", "r²SCAN+rVV10": -0.229, "r²SCAN": -0.341, "PBEsol": -0.53, "LDA": -0.567, "one-shot HSE06": -0.618}, {"member": "1 Lu for La", "r²SCAN+rVV10": 0.408, "r²SCAN": 0.396, "PBEsol": 0.382, "LDA": 0.406, "one-shot HSE06": 0.36}, {"member": "1 Sc for La", "note": "Its record lists doubts.", "r²SCAN+rVV10": 0.318, "r²SCAN": 0.114, "PBEsol": -0.129, "LDA": -0.137, "one-shot HSE06": -0.288}, {"member": "1 Y for La", "r²SCAN+rVV10": 0.288, "r²SCAN": 0.286, "PBEsol": 0.291, "LDA": 0.312, "one-shot HSE06": 0.282}, {"member": "1 Hf for La and 1 N for O", "note": "Its record lists doubts.", "r²SCAN+rVV10": -0.554, "r²SCAN": -0.738, "PBEsol": -0.877, "LDA": -0.934, "one-shot HSE06": -1.135}, {"member": "1 Si for La and 1 N for O", "note": "Its record lists doubts.", "r²SCAN+rVV10": -1.561, "r²SCAN": -1.641, "PBEsol": -1.735, "LDA": -1.832, "one-shot HSE06": -1.91}], "agreement": {"margin": 0.03, "all methods": {"on_each_member's_sign": {"agree": 7, "disagree": 1}, "on_each_pair's_order": {"agree": 23, "disagree": 2, "too_close_to_tell": 3}}, "r²SCAN against r²SCAN+rVV10": {"on_each_member's_sign": {"agree": 8, "disagree": 0}, "on_each_pair's_order": {"agree": 25, "disagree": 0, "too_close_to_tell": 3}, "mean_difference": -0.0612, "mean_absolute_difference_as_percent_of_the_mean_size": 18.3, "mean_absolute_difference_in_changes_between_members_as_percent_of_their_mean_size": 17.2}, "PBEsol against r²SCAN+rVV10": {"on_each_member's_sign": {"agree": 7, "disagree": 1}, "on_each_pair's_order": {"agree": 25, "disagree": 0, "too_close_to_tell": 3}, "mean_difference": -0.159, "mean_absolute_difference_as_percent_of_the_mean_size": 34.1, "mean_absolute_difference_in_changes_between_members_as_percent_of_their_mean_size": 29.6}, "LDA against r²SCAN+rVV10": {"on_each_member's_sign": {"agree": 7, "disagree": 1}, "on_each_pair's_order": {"agree": 25, "disagree": 0, "too_close_to_tell": 3}, "mean_difference": -0.199, "mean_absolute_difference_as_percent_of_the_mean_size": 43.1, "mean_absolute_difference_in_changes_between_members_as_percent_of_their_mean_size": 31.4}, "one-shot HSE06 against r²SCAN+rVV10": {"on_each_member's_sign": {"agree": 7, "disagree": 1}, "on_each_pair's_order": {"agree": 23, "disagree": 2, "too_close_to_tell": 3}, "mean_difference": -0.236, "mean_absolute_difference_as_percent_of_the_mean_size": 54.4, "mean_absolute_difference_in_changes_between_members_as_percent_of_their_mean_size": 46.5}}}, {"quantity": "the segregation energy from the middle to the second layer, in eV for each atom of the first-named dopant", "methods_and_checks": ["Single points, in VASP unless another code is named, on r²SCAN+rVV10 structures that the learned potential PET-MAD searched, at 0 K with static nuclei. One-shot HSE06 is HSE06's energy and levels on r²SCAN+rVV10's orbitals, without self-consistency. Each member is in the lowest form that was found to keep its phase and its dopants' depth, and their sites in those needn't be alike. r²SCAN+rVV10's segregation energies, against 4 estimated from annealed surfaces (Y in ZrO2 and Al2O3, Ca in MgO and Mg in Al2O3): 143% off on average (our mark is 50%), and 3 are too large in size; 4 of 4 have the right sign. This missed our marks. Their trends across dopants, and the solution energies, are unchecked. A search with twice the effort, from another seed, found a lower form, by over 0.05 eV a cell, in 3 of 35 of the dopants' depths that keep their phase. The largest gain was 1.05 eV a cell, or 70% of their mean solution energy."], "members": [{"member": "2 N for O and 1 O vacancy", "r²SCAN+rVV10": 0.112, "r²SCAN": 0.109, "PBEsol": 0.002, "LDA": -0.079, "one-shot HSE06": 0.03}, {"member": "2 Sr for La and 1 O vacancy", "r²SCAN+rVV10": -0.008, "r²SCAN": -0.002, "PBEsol": 0.004, "LDA": 0.004, "one-shot HSE06": -0.003}, {"member": "1 Al for La", "note": "Its record lists doubts.", "r²SCAN+rVV10": -0.226, "r²SCAN": -0.191, "PBEsol": -0.187, "LDA": -0.232, "one-shot HSE06": -0.153}, {"member": "1 Lu for La", "r²SCAN+rVV10": -0.165, "r²SCAN": -0.15, "PBEsol": -0.233, "LDA": -0.316, "one-shot HSE06": -0.199}, {"member": "1 Sc for La", "note": "Its record lists doubts.", "r²SCAN+rVV10": -0.125, "r²SCAN": -0.107, "PBEsol": -0.169, "LDA": -0.249, "one-shot HSE06": -0.142}, {"member": "1 Y for La", "r²SCAN+rVV10": -0.119, "r²SCAN": -0.111, "PBEsol": -0.162, "LDA": -0.216, "one-shot HSE06": -0.135}, {"member": "1 Hf for La and 1 N for O", "note": "Its record lists doubts.", "r²SCAN+rVV10": -0.303, "r²SCAN": -0.272, "PBEsol": -0.309, "LDA": -0.407, "one-shot HSE06": -0.301}, {"member": "1 Si for La and 1 N for O", "note": "Its record lists doubts.", "r²SCAN+rVV10": -0.221, "r²SCAN": -0.184, "PBEsol": -0.137, "LDA": -0.166, "one-shot HSE06": -0.109}], "agreement": {"margin": 0.03, "all methods": {"on_each_member's_sign": {"agree": 6, "disagree": 1, "too_close_to_tell": 1}, "on_each_pair's_order": {"agree": 19, "disagree": 5, "too_close_to_tell": 4}}, "r²SCAN against r²SCAN+rVV10": {"on_each_member's_sign": {"agree": 7, "disagree": 0, "too_close_to_tell": 1}, "on_each_pair's_order": {"agree": 26, "disagree": 0, "too_close_to_tell": 2}, "mean_difference": 0.0184, "mean_absolute_difference_as_percent_of_the_mean_size": 12.0, "mean_absolute_difference_in_changes_between_members_as_percent_of_their_mean_size": 11.4}, "PBEsol against r²SCAN+rVV10": {"on_each_member's_sign": {"agree": 6, "disagree": 0, "too_close_to_tell": 2}, "on_each_pair's_order": {"agree": 19, "disagree": 3, "too_close_to_tell": 6}, "mean_difference": -0.017, "mean_absolute_difference_as_percent_of_the_mean_size": 31.7, "mean_absolute_difference_in_changes_between_members_as_percent_of_their_mean_size": 48.3}, "LDA against r²SCAN+rVV10": {"on_each_member's_sign": {"agree": 6, "disagree": 1, "too_close_to_tell": 1}, "on_each_pair's_order": {"agree": 19, "disagree": 5, "too_close_to_tell": 4}, "mean_difference": -0.0757, "mean_absolute_difference_as_percent_of_the_mean_size": 57.9, "mean_absolute_difference_in_changes_between_members_as_percent_of_their_mean_size": 66.8}, "one-shot HSE06 against r²SCAN+rVV10": {"on_each_member's_sign": {"agree": 6, "disagree": 0, "too_close_to_tell": 2}, "on_each_pair's_order": {"agree": 20, "disagree": 3, "too_close_to_tell": 5}, "mean_difference": 0.00538, "mean_absolute_difference_as_percent_of_the_mean_size": 26.7, "mean_absolute_difference_in_changes_between_members_as_percent_of_their_mean_size": 45.5}}}, {"quantity": "the segregation energy from the second to the top layer, in eV for each atom of the first-named dopant", "methods_and_checks": ["Single points, in VASP unless another code is named, on r²SCAN+rVV10 structures that the learned potential PET-MAD searched, at 0 K with static nuclei. One-shot HSE06 is HSE06's energy and levels on r²SCAN+rVV10's orbitals, without self-consistency. Each member is in the lowest form that was found to keep its phase and its dopants' depth, and their sites in those needn't be alike. r²SCAN+rVV10's segregation energies, against 4 estimated from annealed surfaces (Y in ZrO2 and Al2O3, Ca in MgO and Mg in Al2O3): 143% off on average (our mark is 50%), and 3 are too large in size; 4 of 4 have the right sign. This missed our marks. Their trends across dopants, and the solution energies, are unchecked. A search with twice the effort, from another seed, found a lower form, by over 0.05 eV a cell, in 3 of 35 of the dopants' depths that keep their phase. The largest gain was 1.05 eV a cell, or 70% of their mean solution energy."], "members": [{"member": "2 N for O and 1 O vacancy", "r²SCAN+rVV10": -0.354, "r²SCAN": -0.313, "PBEsol": -0.26, "LDA": -0.261, "one-shot HSE06": -0.239}, {"member": "2 Sr for La and 1 O vacancy", "r²SCAN+rVV10": -0.202, "r²SCAN": -0.143, "PBEsol": -0.204, "LDA": -0.286, "one-shot HSE06": -0.148}, {"member": "1 Al for La", "note": "Its record lists doubts.", "r²SCAN+rVV10": -0.003, "r²SCAN": -0.15, "PBEsol": -0.342, "LDA": -0.335, "one-shot HSE06": -0.464}, {"member": "1 Lu for La", "r²SCAN+rVV10": 0.572, "r²SCAN": 0.546, "PBEsol": 0.616, "LDA": 0.722, "one-shot HSE06": 0.559}, {"member": "1 Sc for La", "note": "Its record lists doubts.", "r²SCAN+rVV10": 0.443, "r²SCAN": 0.221, "PBEsol": 0.04, "LDA": 0.112, "one-shot HSE06": -0.146}, {"member": "1 Y for La", "r²SCAN+rVV10": 0.408, "r²SCAN": 0.396, "PBEsol": 0.453, "LDA": 0.528, "one-shot HSE06": 0.417}, {"member": "1 Hf for La and 1 N for O", "note": "Its record lists doubts.", "r²SCAN+rVV10": -0.25, "r²SCAN": -0.466, "PBEsol": -0.567, "LDA": -0.527, "one-shot HSE06": -0.834}, {"member": "1 Si for La and 1 N for O", "note": "Its record lists doubts.", "r²SCAN+rVV10": -1.34, "r²SCAN": -1.457, "PBEsol": -1.599, "LDA": -1.666, "one-shot HSE06": -1.801}], "agreement": {"margin": 0.03, "all methods": {"on_each_member's_sign": {"agree": 6, "disagree": 1, "too_close_to_tell": 1}, "on_each_pair's_order": {"agree": 22, "disagree": 4, "too_close_to_tell": 2}}, "r²SCAN against r²SCAN+rVV10": {"on_each_member's_sign": {"agree": 7, "disagree": 0, "too_close_to_tell": 1}, "on_each_pair's_order": {"agree": 25, "disagree": 2, "too_close_to_tell": 1}, "mean_difference": -0.08, "mean_absolute_difference_as_percent_of_the_mean_size": 23.5, "mean_absolute_difference_in_changes_between_members_as_percent_of_their_mean_size": 19.2}, "PBEsol against r²SCAN+rVV10": {"on_each_member's_sign": {"agree": 7, "disagree": 0, "too_close_to_tell": 1}, "on_each_pair's_order": {"agree": 24, "disagree": 4}, "mean_difference": -0.142, "mean_absolute_difference_as_percent_of_the_mean_size": 42.1, "mean_absolute_difference_in_changes_between_members_as_percent_of_their_mean_size": 34.5}, "LDA against r²SCAN+rVV10": {"on_each_member's_sign": {"agree": 7, "disagree": 0, "too_close_to_tell": 1}, "on_each_pair's_order": {"agree": 23, "disagree": 4, "too_close_to_tell": 1}, "mean_difference": -0.123, "mean_absolute_difference_as_percent_of_the_mean_size": 48.0, "mean_absolute_difference_in_changes_between_members_as_percent_of_their_mean_size": 36.2}, "one-shot HSE06 against r²SCAN+rVV10": {"on_each_member's_sign": {"agree": 6, "disagree": 1, "too_close_to_tell": 1}, "on_each_pair's_order": {"agree": 23, "disagree": 4, "too_close_to_tell": 1}, "mean_difference": -0.241, "mean_absolute_difference_as_percent_of_the_mean_size": 64.0, "mean_absolute_difference_in_changes_between_members_as_percent_of_their_mean_size": 51.0}}}, {"quantity": "the change in the top's vacuum level over the bottom's, with the dopants in the top layer, in eV", "methods_and_checks": ["Single points, in VASP unless another code is named, on r²SCAN+rVV10 structures that the learned potential PET-MAD searched, at 0 K with static nuclei. One-shot HSE06 is HSE06's energy and levels on r²SCAN+rVV10's orbitals, without self-consistency. Each member is in the lowest form that was found to keep its phase and its dopants' depth, and their sites in those needn't be alike. It hasn't been checked against measurements. A search with twice the effort, from another seed, found a lower form, by over 0.05 eV a cell, in 3 of 35 of the dopants' depths that keep their phase. The largest gain was 1.05 eV a cell, or 70% of their mean solution energy. A doped film often has several nearly tied forms, and which is lowest can change the vacuum's step by 1 eV, or as much as its whole size."], "members": [{"member": "2 N for O and 1 O vacancy", "r²SCAN+rVV10": -0.27, "r²SCAN": -0.28, "PBEsol": -0.25, "LDA": -0.25}, {"member": "2 Sr for La and 1 O vacancy", "r²SCAN+rVV10": -0.24, "r²SCAN": -0.25, "PBEsol": -0.24, "LDA": -0.24}, {"member": "1 Al for La", "note": "Its record lists doubts.", "r²SCAN+rVV10": -1.37, "r²SCAN": -1.37, "PBEsol": -1.29, "LDA": -1.3}, {"member": "1 Lu for La", "r²SCAN+rVV10": -0.18, "r²SCAN": -0.19, "PBEsol": -0.18, "LDA": -0.18}, {"member": "1 Sc for La", "note": "Its record lists doubts.", "r²SCAN+rVV10": -1.62, "r²SCAN": -1.62, "PBEsol": -1.51, "LDA": -1.51}, {"member": "1 Y for La", "r²SCAN+rVV10": -0.12, "r²SCAN": -0.12, "PBEsol": -0.12, "LDA": -0.12}, {"member": "1 Hf for La and 1 N for O", "note": "Its record lists doubts.", "r²SCAN+rVV10": -0.44, "r²SCAN": -0.45, "PBEsol": -0.42, "LDA": -0.42}, {"member": "1 Si for La and 1 N for O", "note": "Its record lists doubts.", "r²SCAN+rVV10": -0.46, "r²SCAN": -0.46, "PBEsol": -0.44, "LDA": -0.45}], "agreement": {"margin": 0.05, "all methods": {"on_each_member's_sign": {"agree": 8, "disagree": 0}, "on_each_pair's_order": {"agree": 26, "disagree": 0, "too_close_to_tell": 2}}, "r²SCAN against r²SCAN+rVV10": {"on_each_member's_sign": {"agree": 8, "disagree": 0}, "on_each_pair's_order": {"agree": 26, "disagree": 0, "too_close_to_tell": 2}, "mean_difference": -0.005, "mean_absolute_difference_as_percent_of_the_mean_size": 0.9, "mean_absolute_difference_in_changes_between_members_as_percent_of_their_mean_size": 0.9}, "PBEsol against r²SCAN+rVV10": {"on_each_member's_sign": {"agree": 8, "disagree": 0}, "on_each_pair's_order": {"agree": 26, "disagree": 0, "too_close_to_tell": 2}, "mean_difference": 0.0313, "mean_absolute_difference_as_percent_of_the_mean_size": 5.3, "mean_absolute_difference_in_changes_between_members_as_percent_of_their_mean_size": 7.1}, "LDA against r²SCAN+rVV10": {"on_each_member's_sign": {"agree": 8, "disagree": 0}, "on_each_pair's_order": {"agree": 26, "disagree": 0, "too_close_to_tell": 2}, "mean_difference": 0.0288, "mean_absolute_difference_as_percent_of_the_mean_size": 4.9, "mean_absolute_difference_in_changes_between_members_as_percent_of_their_mean_size": 6.9}}}, {"quantity": "the solution energy in the middle, against the dopants' and the host's own compounds, in eV for each atom of the first-named dopant", "methods_and_checks": ["Single points, in VASP unless another code is named, on r²SCAN+rVV10 structures that the learned potential PET-MAD searched, at 0 K with static nuclei. One-shot HSE06 is HSE06's energy and levels on r²SCAN+rVV10's orbitals, without self-consistency. Each member is in the lowest form that was found to keep its phase and its dopants' depth, and their sites in those needn't be alike. r²SCAN+rVV10's segregation energies, against 4 estimated from annealed surfaces (Y in ZrO2 and Al2O3, Ca in MgO and Mg in Al2O3): 143% off on average (our mark is 50%), and 3 are too large in size; 4 of 4 have the right sign. This missed our marks. Their trends across dopants, and the solution energies, are unchecked. A search with twice the effort, from another seed, found a lower form, by over 0.05 eV a cell, in 3 of 35 of the dopants' depths that keep their phase. The largest gain was 1.05 eV a cell, or 70% of their mean solution energy."], "members": [{"member": "2 Sr for La and 1 O vacancy", "r²SCAN+rVV10": 0.697, "r²SCAN": 0.635, "PBEsol": 0.6, "LDA": 0.666, "one-shot HSE06": 0.62}, {"member": "1 Al for La", "note": "Its record lists doubts.", "r²SCAN+rVV10": 1.449, "r²SCAN": 1.309, "PBEsol": 1.4, "LDA": 1.631, "one-shot HSE06": 1.236}, {"member": "1 Lu for La", "r²SCAN+rVV10": 0.713, "r²SCAN": 0.733, "PBEsol": 0.688, "LDA": 0.734, "one-shot HSE06": 0.791}, {"member": "1 Sc for La", "note": "Its record lists doubts.", "r²SCAN+rVV10": 1.035, "r²SCAN": 0.989, "PBEsol": 0.971, "LDA": 1.098, "one-shot HSE06": 1.032}, {"member": "1 Y for La", "r²SCAN+rVV10": 0.349, "r²SCAN": 0.38, "PBEsol": 0.363, "LDA": 0.365, "one-shot HSE06": 0.455}], "agreement": {"margin": 0.03, "all methods": {"on_each_member's_sign": {"agree": 5, "disagree": 0}, "on_each_pair's_order": {"agree": 9, "disagree": 0, "too_close_to_tell": 1}}, "r²SCAN against r²SCAN+rVV10": {"on_each_member's_sign": {"agree": 5, "disagree": 0}, "on_each_pair's_order": {"agree": 9, "disagree": 0, "too_close_to_tell": 1}, "mean_difference": -0.0394, "mean_absolute_difference_as_percent_of_the_mean_size": 7.0, "mean_absolute_difference_in_changes_between_members_as_percent_of_their_mean_size": 16.7}, "PBEsol against r²SCAN+rVV10": {"on_each_member's_sign": {"agree": 5, "disagree": 0}, "on_each_pair's_order": {"agree": 9, "disagree": 0, "too_close_to_tell": 1}, "mean_difference": -0.0442, "mean_absolute_difference_as_percent_of_the_mean_size": 5.9, "mean_absolute_difference_in_changes_between_members_as_percent_of_their_mean_size": 10.3}, "LDA against r²SCAN+rVV10": {"on_each_member's_sign": {"agree": 5, "disagree": 0}, "on_each_pair's_order": {"agree": 9, "disagree": 0, "too_close_to_tell": 1}, "mean_difference": 0.0502, "mean_absolute_difference_as_percent_of_the_mean_size": 7.4, "mean_absolute_difference_in_changes_between_members_as_percent_of_their_mean_size": 18.6}, "one-shot HSE06 against r²SCAN+rVV10": {"on_each_member's_sign": {"agree": 5, "disagree": 0}, "on_each_pair's_order": {"agree": 9, "disagree": 0, "too_close_to_tell": 1}, "mean_difference": -0.0218, "mean_absolute_difference_as_percent_of_the_mean_size": 11.2, "mean_absolute_difference_in_changes_between_members_as_percent_of_their_mean_size": 31.2}}}, {"quantity": "the solution energy in the top layer, against the dopants' and the host's own compounds, in eV for each atom of the first-named dopant", "methods_and_checks": ["Single points, in VASP unless another code is named, on r²SCAN+rVV10 structures that the learned potential PET-MAD searched, at 0 K with static nuclei. One-shot HSE06 is HSE06's energy and levels on r²SCAN+rVV10's orbitals, without self-consistency. Each member is in the lowest form that was found to keep its phase and its dopants' depth, and their sites in those needn't be alike. r²SCAN+rVV10's segregation energies, against 4 estimated from annealed surfaces (Y in ZrO2 and Al2O3, Ca in MgO and Mg in Al2O3): 143% off on average (our mark is 50%), and 3 are too large in size; 4 of 4 have the right sign. This missed our marks. Their trends across dopants, and the solution energies, are unchecked. A search with twice the effort, from another seed, found a lower form, by over 0.05 eV a cell, in 3 of 35 of the dopants' depths that keep their phase. The largest gain was 1.05 eV a cell, or 70% of their mean solution energy."], "members": [{"member": "2 Sr for La and 1 O vacancy", "r²SCAN+rVV10": 0.487, "r²SCAN": 0.491, "PBEsol": 0.401, "LDA": 0.383, "one-shot HSE06": 0.468}, {"member": "1 Al for La", "note": "Its record lists doubts.", "r²SCAN+rVV10": 1.219, "r²SCAN": 0.967, "PBEsol": 0.87, "LDA": 1.064, "one-shot HSE06": 0.618}, {"member": "1 Lu for La", "r²SCAN+rVV10": 1.12, "r²SCAN": 1.129, "PBEsol": 1.071, "LDA": 1.14, "one-shot HSE06": 1.151}, {"member": "1 Sc for La", "note": "Its record lists doubts.", "r²SCAN+rVV10": 1.353, "r²SCAN": 1.103, "PBEsol": 0.842, "LDA": 0.961, "one-shot HSE06": 0.744}, {"member": "1 Y for La", "r²SCAN+rVV10": 0.637, "r²SCAN": 0.665, "PBEsol": 0.654, "LDA": 0.676, "one-shot HSE06": 0.738}], "agreement": {"margin": 0.03, "all methods": {"on_each_member's_sign": {"agree": 5, "disagree": 0}, "on_each_pair's_order": {"agree": 5, "disagree": 4, "too_close_to_tell": 1}}, "r²SCAN against r²SCAN+rVV10": {"on_each_member's_sign": {"agree": 5, "disagree": 0}, "on_each_pair's_order": {"agree": 8, "disagree": 1, "too_close_to_tell": 1}, "mean_difference": -0.0922, "mean_absolute_difference_as_percent_of_the_mean_size": 11.3, "mean_absolute_difference_in_changes_between_members_as_percent_of_their_mean_size": 35.4}, "PBEsol against r²SCAN+rVV10": {"on_each_member's_sign": {"agree": 5, "disagree": 0}, "on_each_pair's_order": {"agree": 7, "disagree": 2, "too_close_to_tell": 1}, "mean_difference": -0.196, "mean_absolute_difference_as_percent_of_the_mean_size": 21.0, "mean_absolute_difference_in_changes_between_members_as_percent_of_their_mean_size": 58.6}, "LDA against r²SCAN+rVV10": {"on_each_member's_sign": {"agree": 5, "disagree": 0}, "on_each_pair's_order": {"agree": 7, "disagree": 3}, "mean_difference": -0.118, "mean_absolute_difference_as_percent_of_the_mean_size": 14.7, "mean_absolute_difference_in_changes_between_members_as_percent_of_their_mean_size": 44.8}, "one-shot HSE06 against r²SCAN+rVV10": {"on_each_member's_sign": {"agree": 5, "disagree": 0}, "on_each_pair's_order": {"agree": 6, "disagree": 3, "too_close_to_tell": 1}, "mean_difference": -0.219, "mean_absolute_difference_as_percent_of_the_mean_size": 28.3, "mean_absolute_difference_in_changes_between_members_as_percent_of_their_mean_size": 88.7}}}, {"quantity": "the solution energy in the middle, against the dopants' and the host's own compounds and free NH3 and H2O at 0 K, in eV for each atom of the first-named dopant", "methods_and_checks": ["Single points, in VASP unless another code is named, on r²SCAN+rVV10 structures that the learned potential PET-MAD searched, at 0 K with static nuclei. One-shot HSE06 is HSE06's energy and levels on r²SCAN+rVV10's orbitals, without self-consistency. Each member is in the lowest form that was found to keep its phase and its dopants' depth, and their sites in those needn't be alike. r²SCAN+rVV10's segregation energies, against 4 estimated from annealed surfaces (Y in ZrO2 and Al2O3, Ca in MgO and Mg in Al2O3): 143% off on average (our mark is 50%), and 3 are too large in size; 4 of 4 have the right sign. This missed our marks. Their trends across dopants, and the solution energies, are unchecked. A search with twice the effort, from another seed, found a lower form, by over 0.05 eV a cell, in 3 of 35 of the dopants' depths that keep their phase. The largest gain was 1.05 eV a cell, or 70% of their mean solution energy."], "members": [{"member": "1 Hf for La and 1 N for O", "note": "Its record lists doubts.", "r²SCAN+rVV10": 3.826, "r²SCAN": 3.724, "PBEsol": 3.442, "LDA": 3.777, "one-shot HSE06": 3.5}, {"member": "1 Si for La and 1 N for O", "note": "Its record lists doubts.", "r²SCAN+rVV10": 3.427, "r²SCAN": 3.377, "PBEsol": 3.157, "LDA": 3.444, "one-shot HSE06": 3.221}], "agreement": {"margin": 0.03, "all methods": {"on_each_member's_sign": {"agree": 2, "disagree": 0}, "on_each_pair's_order": {"agree": 1, "disagree": 0}}, "r²SCAN against r²SCAN+rVV10": {"on_each_member's_sign": {"agree": 2, "disagree": 0}, "on_each_pair's_order": {"agree": 1, "disagree": 0}, "mean_difference": -0.076, "mean_absolute_difference_as_percent_of_the_mean_size": 2.1, "mean_absolute_difference_in_changes_between_members_as_percent_of_their_mean_size": 13.0}, "PBEsol against r²SCAN+rVV10": {"on_each_member's_sign": {"agree": 2, "disagree": 0}, "on_each_pair's_order": {"agree": 1, "disagree": 0}, "mean_difference": -0.327, "mean_absolute_difference_as_percent_of_the_mean_size": 9.0, "mean_absolute_difference_in_changes_between_members_as_percent_of_their_mean_size": 28.6}, "LDA against r²SCAN+rVV10": {"on_each_member's_sign": {"agree": 2, "disagree": 0}, "on_each_pair's_order": {"agree": 1, "disagree": 0}, "mean_difference": -0.016, "mean_absolute_difference_as_percent_of_the_mean_size": 0.9, "mean_absolute_difference_in_changes_between_members_as_percent_of_their_mean_size": 16.5}, "one-shot HSE06 against r²SCAN+rVV10": {"on_each_member's_sign": {"agree": 2, "disagree": 0}, "on_each_pair's_order": {"agree": 1, "disagree": 0}, "mean_difference": -0.266, "mean_absolute_difference_as_percent_of_the_mean_size": 7.3, "mean_absolute_difference_in_changes_between_members_as_percent_of_their_mean_size": 30.1}}}, {"quantity": "the solution energy in the top layer, against the dopants' and the host's own compounds and free NH3 and H2O at 0 K, in eV for each atom of the first-named dopant", "methods_and_checks": ["Single points, in VASP unless another code is named, on r²SCAN+rVV10 structures that the learned potential PET-MAD searched, at 0 K with static nuclei. One-shot HSE06 is HSE06's energy and levels on r²SCAN+rVV10's orbitals, without self-consistency. Each member is in the lowest form that was found to keep its phase and its dopants' depth, and their sites in those needn't be alike. r²SCAN+rVV10's segregation energies, against 4 estimated from annealed surfaces (Y in ZrO2 and Al2O3, Ca in MgO and Mg in Al2O3): 143% off on average (our mark is 50%), and 3 are too large in size; 4 of 4 have the right sign. This missed our marks. Their trends across dopants, and the solution energies, are unchecked. A search with twice the effort, from another seed, found a lower form, by over 0.05 eV a cell, in 3 of 35 of the dopants' depths that keep their phase. The largest gain was 1.05 eV a cell, or 70% of their mean solution energy."], "members": [{"member": "1 Hf for La and 1 N for O", "note": "Its record lists doubts.", "r²SCAN+rVV10": 3.272, "r²SCAN": 2.986, "PBEsol": 2.566, "LDA": 2.843, "one-shot HSE06": 2.365}, {"member": "1 Si for La and 1 N for O", "note": "Its record lists doubts.", "r²SCAN+rVV10": 1.866, "r²SCAN": 1.736, "PBEsol": 1.422, "LDA": 1.611, "one-shot HSE06": 1.311}], "agreement": {"margin": 0.03, "all methods": {"on_each_member's_sign": {"agree": 2, "disagree": 0}, "on_each_pair's_order": {"agree": 1, "disagree": 0}}, "r²SCAN against r²SCAN+rVV10": {"on_each_member's_sign": {"agree": 2, "disagree": 0}, "on_each_pair's_order": {"agree": 1, "disagree": 0}, "mean_difference": -0.208, "mean_absolute_difference_as_percent_of_the_mean_size": 8.1, "mean_absolute_difference_in_changes_between_members_as_percent_of_their_mean_size": 11.1}, "PBEsol against r²SCAN+rVV10": {"on_each_member's_sign": {"agree": 2, "disagree": 0}, "on_each_pair's_order": {"agree": 1, "disagree": 0}, "mean_difference": -0.575, "mean_absolute_difference_as_percent_of_the_mean_size": 22.4, "mean_absolute_difference_in_changes_between_members_as_percent_of_their_mean_size": 18.6}, "LDA against r²SCAN+rVV10": {"on_each_member's_sign": {"agree": 2, "disagree": 0}, "on_each_pair's_order": {"agree": 1, "disagree": 0}, "mean_difference": -0.342, "mean_absolute_difference_as_percent_of_the_mean_size": 13.3, "mean_absolute_difference_in_changes_between_members_as_percent_of_their_mean_size": 12.4}, "one-shot HSE06 against r²SCAN+rVV10": {"on_each_member's_sign": {"agree": 2, "disagree": 0}, "on_each_pair's_order": {"agree": 1, "disagree": 0}, "mean_difference": -0.731, "mean_absolute_difference_as_percent_of_the_mean_size": 28.5, "mean_absolute_difference_in_changes_between_members_as_percent_of_their_mean_size": 25.0}}}]}